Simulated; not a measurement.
{"formula": "Li4Ca2MgSi2N6", "space_group": "C2/m", "property": "point defect", "of": {"defect": "Al on Si's site"}, "method": {"name": "HSE06 supercell at one k-point, with the atoms held where r²SCAN left them after a search in PBEsol, and corrected for its size", "program": "VASP 6.6.1, with our DFT code for the band gap and the permittivities, and pydefect 0.10.1 for the correction", "known_error": "Only two deep acceptors' levels were checked, which were 0.06 and 0.13 eV deeper than measured; it binds localised holes less deeply than our study in r²SCAN, by up to 2 eV in the widest gaps."}, "notes": ["Charges from +1 to −1 were calculated, in a supercell of 90 atoms whose images lie 9.8 Å apart. There, at one mean-value k-point, away from Γ, VASP relaxed nine defect structures with PBEsol, and then, with r²SCAN, the best at each charge that the defect held. A relaxation stops, often at its first step in the second functional, once it is predicted to gain under 4 meV more in the first or 8 meV in the second, and that gain is counted. One that runs out of steps may have up to 50 meV left. The size correction (after Kumagai and Oba) uses a static permittivity of 10 to 31 by axis.", "Only the nearest neighbours are listed, so longer bonds may be left out.", "The remaining notes are on the crystal's structure and ground state.", "The gap in r²SCAN is typically 20 to 30% too narrow, by our tests."], "caution": "Some of these results are doubtful; see the notes after them.", "structure": {"cell": {"a": 5.876, "b": 9.774, "c": 5.597, "beta": 94.88}, "sites": [["Li", "8j", 0.1611, 0.1711, 0.6244], ["Ca", "4g", 0, 0.3221, 0], ["Mg", "2a", 0, 0, 0], ["Si", "4i", 0.3213, 0, 0.3674], ["N", "4i", 0.378, 0, 0.6873], ["N", "8j", 0.1776, 0.1442, 0.2521]], "relaxed_in": "r²SCAN", "starting_structure": "a calculated one from the Materials Project"}, "values": {"host_band_gap_eV": 4.59, "stable_charges": [0, -1], "further_charges_may_be_stable": true, "transition_levels": [{"charges": "0/-1", "above_valence_band_eV": 0.63, "below_conduction_band_eV": 3.96}]}, "ground_state": {"method": "r²SCAN", "program": "our DFT code", "energy_above_hull_meV_per_atom": 0, "magnetic_order": "none"}, "notes_on_the_results": {"notes": ["VASP then ran HSE06 on four of the defect's structures and on the perfect cell, with the atoms held. Those are the states that were stable in r²SCAN or might become so, and the hybrid hasn't tested any other charge. The valence-band top is the perfect cell's highest level, moved by r²SCAN's step from its k-point to the true top, and the gap of 4.6 eV is HSE06's by our DFT code.", "As the Fermi level rises through the gap, the defect's charge goes from 0 to −1. (0/−1) lies 0.63 eV above the valence-band top and 3.96 eV below the conduction-band bottom. No positive state was found to be stable in the gap (but no starting structure put a second hole into the first one's distortion).", "Counting from the valence-band top, the study from r²SCAN's energies, in the same gap, has (0/−1) at 0.94 eV. That study's energy at a charge of 0 isn't plain r²SCAN's, whose self-interaction tends to spread a carrier. The trapped hole's energy is taken from its orbital, as calculated in the same structure without that carrier.", "At a charge of −1, it has 4 N at 1.85 to 1.96 Å, where Si had 4 N at 1.74 to 1.82 Å. At a charge of 0, with one unpaired electron and 83% of the atoms' spin on two N, it has 4 N at 1.85 to 1.91 Å, where Si had 4 N at 1.74 to 1.82 Å.", "With self-interaction taken out, the study in r²SCAN traps a hole 0.94 eV from the valence-band top, at a charge of 0. Methods can differ by half an eV or more on such a carrier, even on one structure.", "HSE06 often makes so wide a gap too narrow, by a few tenths of an eV or, in the widest, by over 2 eV, so levels may lie further from one edge or both than is given, and one just inside the true gap may be missed."]}, "run_times": {"this_property": ["Our DFT code, r²SCAN single point (15 atoms, 60 k-points): 8 s on 4 vCPUs (AMD EPYC).", "Our DFT code, HSE06 single point with band energies (15 atoms, 36 k-points, bands at 5 k-points): 34 s on 16 vCPUs (AMD EPYC).", "Our DFT code, r²SCAN single point with band energies (15 atoms, 126 k-points, bands at 4 k-points): 12 s on 4 vCPUs (AMD EPYC).", "Our DFT code, r²SCAN DFPT Γ-point phonons, permittivity and Born charges with their ground state (15 atoms, 60 k-points, further k-points of its own for the field's response): 26 s on 16 vCPUs (AMD EPYC).", "Our DFT code, r²SCAN DFPT Γ-point phonons with their ground state (15 atoms, 240 k-points): 39 s on 16 vCPUs (AMD EPYC).", "pydefect, finite-size charge corrections, 16 runs: 2 to 4 s each on 4 vCPUs, summing to 36 s.", "Its runs, timed or not, include those on the perfect crystal, and the semilocal search for the defect's structures."]}}